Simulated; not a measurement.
{"formula": "TaSe2", "space_group": "R-3m", "property": "relaxed structure and formation energy", "method": {"name": "r²SCAN+rVV10", "program": "dft", "known_error": "On layered crystals in our tests, it missed measured formation enthalpies by 0.08 eV per atom and volumes by 1.9% on average. Its competing phases and elements may have used any of our builds. Put on one zero, their energies agreed within 0.13 meV per atom in nine of ten, but about one magnetic run in fifty ended in another state."}, "notes": ["A learned potential took the relaxation's first steps, and DFT finished it. No distortion of lower symmetry was looked for, except any that an order of spins or orbitals brings, so the crystal may be unstable against one.", "The values with spin–orbit coupling rest on a further run, with no atom moved. All the others leave it out.", "The hull is built from a list of measured and predicted phases of these elements, in the same method. Most of those were relaxed by a learned potential and then loosely by DFT, which in a few left the potential's cell as it was.", "In our tests the cohesive energies of 22 transition metals missed by 0.4 eV per atom on average, and a compound carries its elements' errors in proportion.", "The states at the Fermi level are averaged over about 0.1 eV.", "A label such as Se1 counts that element's sites, in the structure's order.", "A crystal with this formula and space group has been made, but this one began from another, predicted structure, and needn't have the same arrangement of atoms.", "The formation energy is relative to bcc Ta and trigonal Se."], "values": {"formation_energy_eV_per_atom": -0.907, "energy_above_hull_meV_per_atom": 31, "cohesive_energy_eV_per_atom": 5.49, "band_gap_eV": 0.0, "states_at_fermi_level_per_eV_per_atom": 0.54, "unenhanced_sommerfeld_coefficient_mJ_per_K2_per_mol_of_atoms": 1.27, "density_g_per_cm3": 8.41, "volume_Å3_per_atom": 22.29, "magnetic_order": "none", "formation_energy_with_spin_orbit_eV_per_atom": -0.903, "band_gap_with_spin_orbit_eV": 0.0, "states_at_fermi_level_with_spin_orbit_per_eV_per_atom": 0.55, "dimensions_of_bonding": 2, "is_polar": false, "nearest_neighbours_Å": {"Ta–Se": 2.59}, "neighbours": {"Ta": "6 Se at 2.59 Å and 6 Ta at 3.48 Å [TaSe₆ octahedron, angles 84 to 96°]", "Se1": "3 Ta at 2.59 Å", "Se2": "3 Ta at 2.59 Å"}, "lowest_mixture_of_other_formulas": [{"formula": "Ta7Se12", "space_group": "C2/m", "share_of_atoms": 0.704, "formation_energy_eV_per_atom": -0.915, "structure_is_by_analogy": true}, {"formula": "TaSe3", "space_group": "P2_1/m", "share_of_atoms": 0.296, "formation_energy_eV_per_atom": -0.762, "structure_is_from": "the Materials Project"}], "energy_above_that_mixture_meV_per_atom": -37}, "measured": ["Measured on TaSe2 (P63/mmc): Sommerfeld coefficient 1.5 mJ/(K² mol of atoms) (with the Fermi surface partly gapped by charge-density waves, from the heat capacity).", "Measured on Se2Ta (phase not stated): band gap 0 eV (a metal, no gap).", "Measured on TaSe2 (P63/mmc): band gap 0 eV (a metal, no gap).", "Measured on TaSe2 (α): density 8.6 g/cm³.", "Measured on TaSe2 (2H, P63/mmc): density 8.669 g/cm³.", "Measured on TaSe2 (P63/mmc): volume 21.67 Å³/atom (diffraction).", "Measured on TaSe2 (P63/mmc): volume 21.58 Å³/atom (diffraction)."], "structure": {"cell": {"a": 3.482, "c": 38.211}, "sites": [["Ta", "6c", 0, 0, 0.0824], ["Se", "6c", 0, 0, 0.2081], ["Se", "6c", 0, 0, 0.3729]], "relaxed_in": "r²SCAN+rVV10", "before_relaxation": {"source": "a calculated one from the Alexandria database", "space_group": "R-3m", "cell": {"a": 3.489, "c": 40.627}, "sites": [["Ta", "6c", 0, 0, 0.0826], ["Se", "6c", 0, 0, 0.2097], ["Se", "6c", 0, 0, 0.375]]}}, "notes_on_the_results": {"notes": ["Through its 6 Se, Ta shares edges with 6 Ta.", "The strongest bonds, judged by their lengths, form layers, and the shortest contact between those is Se–Se at 3.63 Å.", "The crystal lies 31 meV per atom above another structure of this formula, a measured one (COD 2310532) in space group P6_3/mmc. That structure has a formation energy of −0.938 eV per atom and 22.2 Å³ per atom, and is listed with 6 atoms in its primitive cell. On its own mesh of k-points, that structure's gap is zero in r²SCAN+rVV10 (a full calculation may find another magnetic order, and a gap that differs by about 1 eV).", "No lower state came from starting with parallel or opposed spins."]}, "run_times": {"relaxation_and_ground_state": ["The learned potential PET-MAD, first guess at the structure, which DFT may not use (6 atoms): 15 s on 4 vCPUs (AMD EPYC).", "r²SCAN+rVV10 single point, 8 runs (6 atoms): from 10 s (361 k-points, light settings) to 25 s (361 k-points, spin-polarised, light settings) on 4 vCPUs (Intel Xeon), summing to 2.1 min.", "r²SCAN+rVV10 single point, 5 runs (12 atoms, spin-polarised, light settings): from 6 s to 13 s (both of those: 256 k-points) on 16 vCPUs, summing to 47 s.", "r²SCAN+rVV10 relaxation, 2 runs (6 atoms): 5 s (675 k-points, 5 steps) and 10 s (289 k-points, 7 steps) on 16 vCPUs.", "r²SCAN+rVV10 single point with band energies (6 atoms, 361 k-points, bands at 165 k-points): 8 s on 16 vCPUs (Intel Xeon).", "r²SCAN+rVV10 single point with density of states (6 atoms, 169 k-points, 1,352-point k-mesh for the density of states): 18 s on 4 vCPUs (Intel Xeon).", "r²SCAN+rVV10+SOC single point with density of states (6 atoms, 169 k-points, 1,352-point k-mesh for the density of states): 22 s on 16 vCPUs (Intel Xeon).", "Together these used 35 vCPU-minutes."]}}